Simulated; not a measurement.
{"material": "amorphous Hf₇₈Y₂₂ oxynitride with 47% N", "nominal_atomic_percent": {"Hf": 30.83, "N": 28.43, "O": 32.05, "Y": 8.69}, "how_its_cells_were_made": "The learned potential PET-MAD-S 1.6 cooled 6 melts of about 101 atoms (starting temperature 4500 K) at 98 to 300 K/ps, with its pressure corrected to DFT's, to 45% of their starting temperature, and then to 300 K in a few ps. VASP, in r²SCAN+rVV10 without spin, then relaxed each glass's atoms and volume at 0 K. Springs kept the hot anions from pairing. So fast a quench leaves more disorder than a real glass has, and the composition may really crystallise or unmix.", "cell": "Number 2 of 6. One cell's values scatter about the glass's.", "atoms_in_the_cell": {"Hf": 31, "N": 28, "O": 32, "Y": 8}, "structure": {"method": "A learned potential's quench, last relaxed in r²SCAN+rVV10 by our DFT code.", "cubic_cell_side_angstrom": 11.03, "positions_angstrom": {"Hf": [[8.7, 10.29, 5.28], [10.64, 4.89, 1.57], [6.06, 4.52, 8.02], [5.73, 7.29, 1.0], [4.96, 8.41, 3.85], [6.66, 10.07, 9.19], [0.83, 9.89, 4.52], [1.58, 9.21, 10.11], [10.12, 9.76, 1.89], [4.75, 2.27, 2.52], [6.91, 2.26, 4.91], [0.95, 6.77, 6.88], [2.88, 4.15, 7.53], [8.38, 4.44, 10.11], [1.17, 4.25, 4.28], [5.37, 2.27, 10.41], [4.13, 8.12, 7.33], [8.23, 1.99, 8.05], [5.86, 10.53, 6.06], [9.91, 9.52, 8.6], [3.39, 0.39, 4.67], [0.44, 1.41, 6.65], [0.75, 6.29, 9.87], [3.5, 4.49, 0.18], [9.05, 4.58, 6.13], [8.0, 7.63, 3.62], [4.51, 10.36, 0.32], [10.86, 7.02, 3.92], [0.63, 3.17, 9.48], [1.8, 1.15, 1.45], [9.76, 0.83, 10.61]], "N": [[1.9, 7.49, 10.97], [5.42, 0.82, 4.04], [5.06, 0.43, 9.52], [1.84, 0.1, 5.95], [4.85, 9.06, 1.96], [9.31, 6.26, 2.57], [8.23, 5.3, 8.13], [6.85, 9.27, 4.55], [6.22, 6.79, 3.01], [5.77, 3.61, 3.75], [2.5, 10.58, 0.42], [0.22, 7.87, 8.62], [10.95, 5.43, 5.49], [1.09, 5.82, 2.83], [7.45, 0.68, 6.48], [4.21, 4.07, 9.37], [0.87, 8.1, 5.4], [6.93, 3.08, 9.4], [5.99, 9.12, 7.58], [8.4, 0.22, 9.22], [3.01, 9.21, 8.6], [10.46, 9.74, 10.81], [9.67, 2.78, 9.57], [1.1, 4.99, 8.36], [1.84, 2.38, 7.98], [9.64, 9.04, 3.91], [5.58, 0.94, 1.12], [7.17, 6.0, 0.16]], "O": [[2.76, 4.28, 5.38], [1.35, 4.49, 0.01], [9.76, 2.74, 6.9], [9.03, 0.52, 1.42], [10.05, 5.76, 10.74], [9.06, 9.12, 6.83], [4.42, 0.83, 6.48], [5.36, 3.71, 1.01], [7.21, 3.41, 6.63], [2.94, 6.43, 7.05], [2.88, 1.74, 3.22], [8.11, 8.85, 1.7], [4.17, 9.24, 5.65], [8.2, 8.48, 9.25], [4.07, 6.23, 0.97], [8.55, 3.53, 4.35], [10.38, 0.29, 5.24], [0.38, 3.25, 2.47], [3.67, 6.92, 4.01], [5.86, 8.89, 10.62], [2.7, 9.87, 3.61], [3.22, 2.54, 0.79], [8.28, 6.44, 5.34], [4.76, 3.86, 6.72], [0.63, 1.69, 10.96], [0.35, 0.22, 2.66], [8.91, 3.79, 1.16], [0.02, 0.15, 8.34], [0.46, 2.56, 4.97], [8.11, 0.88, 3.89], [0.61, 8.55, 2.53], [5.62, 6.38, 7.1]], "Y": [[4.73, 5.25, 4.96], [3.14, 0.38, 8.09], [8.76, 7.53, 0.07], [9.99, 1.89, 3.47], [7.61, 7.41, 7.29], [7.27, 4.72, 2.31], [2.49, 7.6, 2.13], [6.91, 10.75, 2.47]]}}, "density": {"method": "The volume that VASP's r²SCAN+rVV10 gave after the learned potential's quench.", "known_error": "It was 4% from the measured density (root mean square) in 45 oxide glasses and dense films.", "g_per_cm3": 8.85}, "thermal_conductivity": {"method": "Calculated by the harmonic theory of Allen and Feldman, in r²SCAN+rVV10 without spin, by our plane-wave PAW DFT code. That relaxed the cell's atoms again at its volume, to 0.003 eV/Å, and found its force constants by perturbation theory, at 500 eV and Γ. They were interpolated to 4×4×4 wavevectors, with the long-ranged forces of the Born charges. A mode's diffusivity sums its couplings to the others by the heat flux, and we gave that sum's delta function a Gaussian's standard deviation of 1.1 meV, which is four spacings of the lower half of the modes. The modes have Bose–Einstein statistics, and the structure is frozen at every temperature. Anharmonicity, the long free paths of sound waves, any electrons' heat and a film's interfaces are left out.", "known_error": "It usually reads low, and it failed its check on films. For about 55 bulk oxide glasses at room temperature, it gave a median 0.8 of the measured value, and 0.65 to 1.1 for eight in ten. About a quarter of those were measured as diffusivities, which we multiplied by our own heat capacities. For 19 oxide and nitride films the median was 0.8 too, but that range was 0.5 to 1.6, and it predicted the changes between one laboratory's films no better than assuming none. In–Zn and In–Ga–Zn oxides read 0.45 to 0.75, and no oxide of Hf or Zr could be checked. Other temperatures are nearly unchecked, and the cold values can be much lower still, as Si₃N₄'s was at 100 K.", "at_300_k_w_per_m_k": 0.801, "along_x_y_and_z_at_300_k_w_per_m_k": [0.808, 0.797, 0.799], "by_temperature_w_per_m_k": {"100 K": 0.417, "150 K": 0.56, "200 K": 0.667, "250 K": 0.745, "300 K": 0.801, "400 K": 0.872, "500 K": 0.911, "600 K": 0.935}}, "dielectric_response": {"method": "Perturbation theory in r²SCAN+rVV10 by our DFT code, on a shifted 2×2×2 mesh, with the ions' part from the harmonic modes at Γ. One soft mode can dominate that part in a cell.", "known_error": "These weren't themselves checked against measurements. In 356 oxide cells both constants were a median 2% above those of a method in VASP, whose static constant erred by about 25% against measured oxides. That one was 1.6 to 1.8 times too high for five of nine films with much La or Zr, and only 0.4 to 0.6 of the four highest measured constants, those of Nb₂O₅, SrTa₂O₆, LaLuO₃ and a bismuth borate.", "electronic_dielectric_constant": 5.66, "static_dielectric_constant": 23.1, "mean_born_charges_e": {"Hf": 4.75, "N": -3.31, "O": -2.68, "Y": 3.9}}, "notes_on_the_results": {"remarks": ["1 of the 6 melts showed Bragg peaks at first, and ended amorphous only when cooled again, faster."]}, "run_times": ["r²SCAN+rVV10 relaxation, perturbation theory with a field and Allen–Feldman sums in our DFT code (99 atoms): 1,059 s on 16 vCPUs (AMD EPYC)."]}